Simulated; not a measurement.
{"material": "amorphous Zr₅₈Ta₃₀Nb₁₂ oxide", "nominal_atomic_percent": {"Nb": 3.74, "O": 68.85, "Ta": 9.35, "Zr": 18.07}, "how_its_cells_were_made": "The learned potential PET-MAD-S 1.6 cooled 6 melts of about 100 atoms (starting temperature 4000 to 4300 K) at 88 to 95 K/ps, with its pressure corrected to DFT's, to 45% of their starting temperature, and then to 300 K in a few ps. VASP, in r²SCAN+rVV10 without spin, then relaxed each glass's atoms and volume at 0 K. Springs kept the hot anions from pairing. So fast a quench leaves more disorder than a real glass has, and the composition may really crystallise or unmix.", "cell": "Number 4 of 6. One cell's values scatter about the glass's.", "atoms_in_the_cell": {"Nb": 4, "O": 66, "Ta": 8, "Zr": 18}, "structure": {"method": "A learned potential's quench, last relaxed in r²SCAN+rVV10 by our DFT code.", "cubic_cell_side_angstrom": 10.564, "positions_angstrom": {"Nb": [[9.48, 1.26, 2.29], [3.48, 1.78, 7.61], [8.42, 1.43, 9.18], [6.6, 9.63, 1.21]], "O": [[5.42, 4.92, 4.07], [5.68, 9.22, 7.69], [7.71, 6.21, 4.31], [7.59, 2.74, 0.18], [8.5, 2.97, 5.97], [5.97, 6.63, 8.41], [6.09, 8.43, 10.16], [9.62, 7.12, 2.57], [5.79, 7.79, 5.44], [8.62, 2.35, 3.4], [8.79, 8.29, 5.5], [1.68, 5.86, 1.34], [7.07, 0.46, 9.99], [1.46, 6.31, 7.28], [7.38, 4.54, 2.3], [3.46, 9.55, 9.57], [9.77, 6.95, 10.18], [0.5, 8.66, 8.02], [3.85, 2.01, 4.27], [2.56, 4.01, 3.49], [3.95, 8.21, 1.5], [3.63, 7.94, 7.2], [9.29, 5.88, 6.46], [3.24, 9.35, 5.06], [5.46, 4.2, 10.23], [7.74, 0.32, 1.99], [4.69, 2.68, 1.74], [8.37, 8.83, 0.37], [0.2, 3.95, 6.91], [3.18, 6.86, 9.68], [7.21, 2.77, 8.17], [5.06, 3.18, 6.74], [3.79, 6.95, 4.02], [9.69, 1.44, 0.38], [4.42, 1.89, 9.23], [10.2, 4.22, 1.05], [10.1, 0.45, 8.7], [9.57, 3.2, 9.05], [6.43, 10.43, 5.13], [6.49, 8.29, 2.46], [8.11, 0.51, 7.34], [1.76, 0.85, 0.13], [10.27, 10.12, 2.7], [8.03, 5.31, 9.0], [0.65, 2.41, 2.54], [7.03, 4.94, 6.57], [2.31, 3.47, 0.84], [3.22, 5.17, 5.94], [0.07, 0.08, 5.54], [8.22, 8.11, 8.0], [0.84, 8.1, 5.17], [4.83, 0.74, 6.73], [1.22, 8.73, 10.53], [2.51, 0.27, 2.79], [1.62, 8.49, 2.46], [4.97, 0.08, 1.06], [6.23, 2.7, 4.62], [2.63, 2.91, 6.29], [2.44, 0.25, 7.4], [1.85, 2.57, 8.61], [7.18, 6.31, 0.68], [9.89, 4.64, 3.85], [3.72, 4.55, 8.44], [1.31, 6.13, 3.81], [4.35, 5.75, 1.64], [1.34, 4.89, 9.37]], "Ta": [[5.03, 9.46, 5.89], [4.56, 8.18, 8.86], [4.27, 3.69, 4.96], [0.82, 4.51, 2.68], [1.94, 4.4, 7.43], [7.76, 7.35, 9.68], [2.89, 6.93, 2.43], [8.91, 4.18, 7.36]], "Zr": [[5.66, 2.06, 0.22], [9.89, 6.71, 4.53], [8.3, 4.55, 0.45], [1.39, 10.27, 8.98], [5.79, 4.51, 8.24], [1.36, 9.86, 4.26], [2.87, 9.78, 1.09], [6.68, 1.61, 6.23], [10.17, 8.42, 1.32], [2.94, 2.22, 2.51], [7.35, 7.0, 6.36], [1.06, 6.98, 9.21], [9.55, 9.62, 6.86], [0.74, 2.76, 10.3], [2.61, 7.15, 5.67], [6.22, 6.23, 2.62], [3.45, 4.93, 10.51], [7.69, 4.05, 4.29]]}}, "density": {"method": "The volume that VASP's r²SCAN+rVV10 gave after the learned potential's quench.", "known_error": "It was 4% from the measured density (root mean square) in 45 oxide glasses and dense films.", "g_per_cm3": 6.36}, "thermal_conductivity": {"method": "Calculated by the harmonic theory of Allen and Feldman, in r²SCAN+rVV10 without spin, by our plane-wave PAW DFT code. That relaxed the cell's atoms again at its volume, to 0.003 eV/Å, and found its force constants by perturbation theory, at 500 eV and Γ. They were interpolated to 4×4×4 wavevectors, with the long-ranged forces of the Born charges. A mode's diffusivity sums its couplings to the others by the heat flux, and we gave that sum's delta function a Gaussian's standard deviation of 1.2 meV, which is four spacings of the lower half of the modes. The modes have Bose–Einstein statistics, and the structure is frozen at every temperature. Anharmonicity, the long free paths of sound waves, any electrons' heat and a film's interfaces are left out.", "known_error": "It usually reads low, and it failed its check on films. For about 55 bulk oxide glasses at room temperature, it gave a median 0.8 of the measured value, and 0.65 to 1.1 for eight in ten. About a quarter of those were measured as diffusivities, which we multiplied by our own heat capacities. For 19 oxide and nitride films the median was 0.8 too, but that range was 0.5 to 1.6, and it predicted the changes between one laboratory's films no better than assuming none. In–Zn and In–Ga–Zn oxides read 0.45 to 0.75, and no oxide of Hf or Zr could be checked. Other temperatures are nearly unchecked, and the cold values can be much lower still, as Si₃N₄'s was at 100 K.", "at_300_k_w_per_m_k": 0.908, "along_x_y_and_z_at_300_k_w_per_m_k": [0.992, 0.884, 0.848], "by_temperature_w_per_m_k": {"100 K": 0.431, "150 K": 0.612, "200 K": 0.744, "250 K": 0.84, "300 K": 0.908, "400 K": 0.994, "500 K": 1.04, "600 K": 1.07}}, "dielectric_response": {"method": "Perturbation theory in r²SCAN+rVV10 by our DFT code, on a shifted 2×2×2 mesh, with the ions' part from the harmonic modes at Γ. One soft mode can dominate that part in a cell.", "known_error": "These weren't themselves checked against measurements. In 356 oxide cells both constants were a median 2% above those of a method in VASP, whose static constant erred by about 25% against measured oxides. That one was 1.6 to 1.8 times too high for five of nine films with much La or Zr, and only 0.4 to 0.6 of the four highest measured constants, those of Nb₂O₅, SrTa₂O₆, LaLuO₃ and a bismuth borate.", "electronic_dielectric_constant": 4.87, "static_dielectric_constant": 25.9, "mean_born_charges_e": {"Nb": 6.17, "O": -2.57, "Ta": 6.07, "Zr": 5.36}}, "run_times": ["r²SCAN+rVV10 relaxation, perturbation theory with a field and Allen–Feldman sums in our DFT code (96 atoms): 469 s on 16 vCPUs (AMD EPYC)."]}